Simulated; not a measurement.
{"material": "amorphous SiO₂/largely crystalline HfO₂ with an oxide layer of 75% Na and 25% Li", "family": "dipole layers between amorphous silica and largely crystalline hafnia", "design": {"dopant": "Li", "codopant": "Na", "share": 75}, "added_cations_1e14_per_cm2": {"Li": 1.81, "Na": 5.44}, "method": "Learned potentials made this structure. NEP89 quenched the two films, and PET-MAD relaxed them, and then, with every mass set to 25 u, melted the middle of the stack at 5000 K, held it at 3200 K for 4.5 ps, cooled it to 1400 K in 9 ps and then to 100 K, and relaxed it. r²SCAN at 500 eV (PAW, Γ point, dipole correction) then relaxed it for up to 12 steps, towards 0.12 eV/Å. Atoms tagged 0 stayed where the potentials put them, and those tagged 2 moved as one body. The undoped stacks' and crystalline oxides' values were calculated beforehand in the DFT code, with the same PAW files. A threshold shift is the vacuum step of a blank, which is the same stack with a layer of HfO₂, less this stack's.", "check_against_measurements": "This method missed its check: for six elements, differences between mean shifts were 0.32 V off, where 0.25 was allowed and predicting no change gives 0.44. That supports a large change's direction, and not its size. The other quantities are unchecked. No measured shift was compared for Li. No measured shift was compared for Na.", "limits": "There is no silicon channel, gate metal or fixed charge, and the layer was put at the interface by hand. The potentials have no explicit long-range electrostatics. PET-MAD's energies favour large dipoles more than r²SCAN's do, so it probably exaggerates differences between layers. The slab's free faces can set its gap. The melt's height is fixed by an assumed volume for each oxide, which the added thickness mostly repeats.", "note": "This is one small glass. Its step scatters from glass to glass by 0.6 to 1.2 V, depending on the layer, so only the mean of many is a prediction. A state's shares are as the DFT code divides it among the atoms, and another division would give other shares.", "zero_of_the_shifts": "The blank only adds HfO₂ to HfO₂, which should shift nothing, yet its vacuum step lies 0.26 ± 0.05 V from that of the stack with no layer, for an unknown cause. So the zero of these shifts is unsure by about that much, and those from the blank were mostly more negative than the measured ones.", "threshold_shift_of_all_cells_V": {"mean": -1.454, "standard_error": 0.088, "cells": 125, "mean_from_the_stack_with_no_layer": -1.189}, "r2SCAN": {"vacuum_step_hafnia_less_silica_eV": 0.183, "slab_gap_eV": 4.068, "highest_filled_state_shares": {"Si": 0.05, "O": 0.93, "Hf": 0.0, "Na": 0.02, "Li": 0.0}, "lowest_empty_state_shares": {"Si": 0.26, "O": 0.69, "Hf": 0.01, "Na": 0.04, "Li": 0.01}, "threshold_shift_V": -2.266, "largest_force_left_eV_per_angstrom": 0.104, "dopants": {"Li": {"effective_coordination_number": 2.86, "oxygen_bond_angstrom": 1.913, "share_of_its_oxygens_on_Si": 0.29, "share_of_its_oxygens_on_Hf": 0.71}, "Na": {"effective_coordination_number": 4.12, "oxygen_bond_angstrom": 2.363, "share_of_its_oxygens_on_Si": 0.61, "share_of_its_oxygens_on_Hf": 0.43}}, "Si_O_Si_bridges": 44, "oxygens_on_one_Si": 8, "O_O_bonds": 0}, "structure_from_the_learned_potentials": {"cell_angstrom": [10.5, 10.5, 28.0], "elements": "Si Si Si O O Si O Si O O O O O Si O Si O Si O O O Si O O Si O O O O O Si Si Si O Si Si O Si O O O O Si O Si O O O O O Si Si O O O Si Si O O O Si O O Si O O O O O O O O Hf O O O Hf O O O O O O O O O O O Hf Hf O O O O Hf O Hf Hf Hf Hf Hf O O O O Hf O Hf O Hf Hf O O O O Hf O O Hf O Hf Hf Hf O O Hf Hf O Hf Hf O O O O Hf O O O O O O O O O O O Na O Li Na Na Na Li Na Na O", "tags": "100000100111101010100010000011111100110000011010001111111110111101101000122212212212222111111221112121211212122211211122211221112212212111221221111111111111", "positions_angstrom": [[4.043, 7.464, 13.602], [4.351, 6.326, 8.813], [2.448, 8.462, 7.964], [2.838, 4.144, 6.124], [7.627, 9.33, 5.266], [5.653, 1.527, 7.713], [5.241, 0.632, 8.97], [7.677, 0.293, 5.96], [6.146, 0.677, 6.394], [4.003, 5.996, 12.904], [8.737, 7.373, 12.122], [4.444, 6.233, 10.419], [3.142, 9.724, 15.265], [7.079, 5.138, 6.066], [5.252, 8.464, 13.098], [1.261, 4.443, 6.374], [10.498, 3.681, 10.436], [0.442, 7.311, 6.315], [4.492, 9.288, 10.68], [1.574, 8.473, 6.58], [0.241, 3.421, 5.572], [9.214, 2.897, 5.889], [0.06, 4.356, 13.187], [8.537, 1.519, 5.23], [8.112, 7.9, 5.896], [5.745, 7.101, 8.654], [7.882, 7.853, 7.517], [10.353, 6.924, 7.765], [8.45, 4.624, 11.751], [9.051, 10.111, 11.955], [0.03, 7.543, 9.272], [8.571, 8.742, 11.278], [7.908, 6.093, 11.532], [0.109, 6.184, 10.116], [7.291, 6.694, 8.506], [4.309, 4.074, 6.802], [2.603, 8.131, 13.256], [5.64, 9.516, 11.867], [3.362, 9.729, 8.312], [4.557, 2.524, 7.115], [8.149, 4.062, 5.505], [8.451, 0.153, 7.378], [8.473, 1.536, 8.247], [9.392, 8.562, 9.857], [3.952, 10.396, 9.663], [7.405, 5.312, 7.658], [1.412, 8.392, 9.221], [3.285, 7.091, 7.878], [7.002, 2.208, 8.316], [9.685, 7.836, 5.462], [2.242, 9.614, 13.923], [9.804, 3.738, 11.923], [7.9, 6.395, 9.92], [5.114, 3.875, 11.741], [9.257, 2.206, 12.162], [9.624, 0.945, 11.216], [2.112, 1.246, 11.695], [8.928, 1.11, 9.732], [0.694, 0.722, 11.081], [4.376, 4.826, 8.237], [5.013, 5.447, 11.721], [6.428, 6.155, 12.119], [2.338, 4.991, 10.189], [0.915, 4.777, 9.624], [0.984, 4.418, 7.993], [3.069, 1.03, 10.329], [2.642, 0.19, 12.808], [9.368, 2.627, 7.487], [7.742, 0.685, 18.38], [7.318, 6.586, 5.332], [1.026, 5.926, 5.736], [5.529, 4.662, 5.877], [1.822, 0.051, 18.726], [3.884, 6.44, 20.948], [6.371, 1.194, 22.707], [3.884, 9.939, 20.949], [6.707, 4.743, 16.215], [6.413, 6.44, 20.75], [1.166, 6.436, 20.771], [5.107, 4.302, 19.051], [6.37, 4.691, 22.704], [3.571, 1.186, 22.768], [3.595, 9.884, 18.228], [8.81, 8.188, 22.77], [1.125, 4.686, 22.727], [6.371, 8.196, 22.7], [9.14, 2.933, 20.956], [0.704, 9.628, 14.338], [6.052, 10.034, 18.577], [10.485, 8.38, 15.712], [7.776, 8.497, 18.715], [7.513, 4.833, 18.216], [4.127, 7.18, 15.192], [6.412, 9.947, 20.746], [2.422, 6.437, 22.35], [6.698, 2.798, 16.725], [1.038, 6.447, 18.559], [10.3, 5.106, 15.096], [10.258, 1.185, 21.25], [6.576, 2.968, 18.67], [7.663, 9.938, 22.335], [5.266, 8.09, 19.117], [1.167, 9.938, 20.77], [4.778, 4.46, 15.631], [10.425, 4.793, 19.164], [2.422, 2.936, 22.35], [10.071, 6.977, 14.427], [10.255, 4.685, 21.253], [10.389, 1.081, 19.061], [7.663, 6.438, 22.337], [2.422, 9.937, 22.351], [9.14, 9.936, 20.954], [2.746, 7.171, 17.51], [1.919, 5.132, 15.038], [6.415, 2.936, 20.748], [0.715, 3.166, 18.225], [0.076, 6.563, 16.852], [5.238, 1.364, 19.112], [7.663, 2.934, 22.336], [3.57, 8.187, 22.767], [5.002, 4.69, 21.231], [3.255, 5.475, 16.339], [6.808, 6.772, 18.687], [1.168, 2.931, 20.768], [3.886, 2.938, 20.952], [9.264, 9.815, 18.277], [3.995, 8.694, 16.698], [6.202, 6.644, 16.826], [5.001, 8.191, 21.229], [5.003, 1.189, 21.23], [5.785, 9.505, 16.69], [1.126, 8.188, 22.728], [8.809, 4.684, 22.768], [10.416, 3.404, 16.482], [10.256, 8.187, 21.252], [8.276, 4.768, 15.086], [10.468, 8.168, 19.173], [8.879, 9.274, 16.348], [1.127, 1.189, 22.727], [8.813, 1.184, 22.769], [0.746, 9.733, 17.302], [9.14, 6.437, 20.958], [3.569, 4.689, 22.765], [2.284, 1.889, 18.273], [2.226, 2.717, 12.153], [2.181, 4.627, 17.921], [7.05, 8.311, 15.289], [5.864, 0.507, 12.257], [6.01, 2.295, 12.124], [6.799, 9.439, 8.84], [3.415, 3.708, 13.679], [8.644, 2.046, 15.78], [3.652, 3.016, 18.925], [1.597, 6.027, 12.305], [3.566, 3.263, 10.28], [6.969, 8.916, 11.012]]}, "structure_after_r2SCAN": {"cell_angstrom": [10.5, 10.5, 28.0], "elements": "Si Si Si O O Si O Si O O O O O Si O Si O Si O O O Si O O Si O O O O O Si Si Si O Si Si O Si O O O O Si O Si O O O O O Si Si O O O Si Si O O O Si O O Si O O O O O O O O Hf O O O Hf O O O O O O O O O O O Hf Hf O O O O Hf O Hf Hf Hf Hf Hf O O O O Hf O Hf O Hf Hf O O O O Hf O O Hf O Hf Hf Hf O O Hf Hf O Hf Hf O O O O Hf O O O O O O O O O O O Na O Li Na Na Na Li Na Na O", "tags": "100000100111101010100010000011111100110000011010001111111110111101101000122212212212222111111221112121211212122211211122211221112212212111221221111111111111", "positions_angstrom": [[4.107, 7.491, 13.563], [4.351, 6.326, 8.813], [2.448, 8.462, 7.964], [2.838, 4.144, 6.124], [7.627, 9.33, 5.266], [5.653, 1.527, 7.713], [5.256, 0.615, 8.954], [7.677, 0.293, 5.96], [6.146, 0.677, 6.394], [4.056, 6.015, 12.888], [8.76, 7.396, 12.109], [4.455, 6.239, 10.414], [3.226, 9.762, 15.184], [7.079, 5.138, 6.066], [5.311, 8.483, 13.046], [1.261, 4.443, 6.374], [10.522, 3.678, 10.429], [0.442, 7.311, 6.315], [4.51, 9.3, 10.662], [1.574, 8.473, 6.58], [0.241, 3.421, 5.572], [9.214, 2.897, 5.889], [0.136, 4.369, 13.165], [8.537, 1.519, 5.23], [8.112, 7.9, 5.896], [5.745, 7.101, 8.654], [7.882, 7.853, 7.517], [10.353, 6.924, 7.765], [8.496, 4.641, 11.74], [9.075, 10.126, 11.937], [0.041, 7.536, 9.273], [8.595, 8.76, 11.26], [7.948, 6.106, 11.521], [0.127, 6.18, 10.112], [7.291, 6.694, 8.506], [4.309, 4.074, 6.802], [2.665, 8.147, 13.205], [5.674, 9.537, 11.828], [3.362, 9.729, 8.312], [4.557, 2.524, 7.115], [8.149, 4.062, 5.505], [8.451, 0.153, 7.378], [8.473, 1.536, 8.247], [9.412, 8.569, 9.841], [3.96, 10.404, 9.65], [7.405, 5.312, 7.658], [1.419, 8.384, 9.219], [3.285, 7.091, 7.878], [7.002, 2.208, 8.316], [9.685, 7.836, 5.462], [2.312, 9.64, 13.854], [9.848, 3.753, 11.929], [7.928, 6.399, 9.906], [5.159, 3.89, 11.695], [9.287, 2.222, 12.158], [9.647, 0.964, 11.209], [2.144, 1.268, 11.652], [8.939, 1.12, 9.727], [0.715, 0.751, 11.056], [4.376, 4.826, 8.237], [5.05, 5.461, 11.708], [6.464, 6.172, 12.092], [2.364, 5.001, 10.154], [0.929, 4.776, 9.623], [0.984, 4.418, 7.993], [3.076, 1.06, 10.267], [2.716, 0.187, 12.712], [9.368, 2.627, 7.487], [7.93, 0.74, 18.236], [7.318, 6.586, 5.332], [1.026, 5.926, 5.736], [5.529, 4.662, 5.877], [1.98, 0.11, 18.632], [4.109, 6.524, 20.868], [6.596, 1.278, 22.627], [4.109, 10.024, 20.869], [6.839, 4.8, 16.135], [6.639, 6.525, 20.67], [1.392, 6.52, 20.691], [5.298, 4.396, 18.961], [6.596, 4.776, 22.624], [3.797, 1.271, 22.688], [3.75, 9.95, 18.156], [9.036, 8.272, 22.69], [1.351, 4.771, 22.647], [6.596, 8.281, 22.62], [9.366, 3.018, 20.876], [0.772, 9.676, 14.243], [6.232, 10.107, 18.485], [10.624, 8.41, 15.652], [7.964, 8.55, 18.642], [7.69, 4.909, 18.119], [4.233, 7.234, 15.146], [6.638, 10.032, 20.666], [2.648, 6.522, 22.27], [6.836, 2.862, 16.655], [1.221, 6.509, 18.498], [10.415, 5.152, 15.084], [10.484, 1.269, 21.17], [6.758, 3.055, 18.592], [7.889, 10.023, 22.255], [5.448, 8.169, 19.024], [1.393, 10.023, 20.69], [4.91, 4.521, 15.55], [10.618, 4.861, 19.094], [2.648, 3.02, 22.27], [10.199, 7.004, 14.365], [10.481, 4.769, 21.173], [10.576, 1.169, 18.984], [7.889, 6.522, 22.257], [2.648, 10.022, 22.271], [9.366, 10.02, 20.874], [2.908, 7.23, 17.449], [2.04, 5.162, 14.978], [6.641, 3.021, 20.668], [0.896, 3.211, 18.186], [0.232, 6.594, 16.79], [5.441, 1.441, 19.031], [7.889, 3.019, 22.256], [3.796, 8.272, 22.687], [5.227, 4.774, 21.151], [3.388, 5.524, 16.27], [6.978, 6.836, 18.595], [1.393, 3.016, 20.688], [4.112, 3.023, 20.872], [9.431, 9.869, 18.187], [4.129, 8.762, 16.634], [6.373, 6.717, 16.731], [5.226, 8.276, 21.149], [5.229, 1.274, 21.15], [5.92, 9.569, 16.605], [1.352, 8.273, 22.648], [9.035, 4.769, 22.688], [10.549, 3.455, 16.465], [10.482, 8.272, 21.172], [8.397, 4.783, 14.984], [10.687, 8.252, 19.09], [9.014, 9.273, 16.28], [1.353, 1.273, 22.647], [9.039, 1.268, 22.689], [0.897, 9.802, 17.198], [9.366, 6.521, 20.878], [3.795, 4.773, 22.685], [2.476, 1.938, 18.179], [2.274, 2.736, 12.119], [2.359, 4.676, 17.86], [7.184, 8.364, 15.216], [5.902, 0.531, 12.196], [6.058, 2.315, 12.068], [6.821, 9.448, 8.819], [3.482, 3.65, 13.703], [8.779, 2.098, 15.748], [3.841, 3.094, 18.837], [1.676, 6.004, 12.327], [3.6, 3.286, 10.266], [6.998, 8.934, 10.975]]}, "run_times": ["melt and quench of 2 cells with the learned potential PET-MAD, 64 runs (156 atoms): 2,071 to 7,393 s each on 4 vCPUs (AMD EPYC, Intel Xeon).", "r²SCAN relaxation, 126 runs (156 atoms): 105 to 1,042 s each on 16 vCPUs (AMD EPYC, Intel Xeon).", "HSE06 single point, 4 runs (156 atoms): 309 to 415 s each on 16 vCPUs (AMD EPYC)."]}